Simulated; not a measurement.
{"formula": "Lu2MnSe4", "space_group": "Fd-3m", "property": "refractive index and optical absorption", "method": {"name": "r²SCAN+rVV10 by independent particles, moved to HSE06's gap, without excitons, local fields, phonons or spin–orbit coupling", "program": "dft", "known_error": "We have no test on magnets, and in our tests on 54 other crystals with direct gaps over 1.2 eV, it missed the refractive index measured below the gap by 3% on average."}, "notes": ["In a magnet one shift for all transitions is crude, and those within an ion's own shell, which colour many such crystals, are missing. Its magnetic order, with its orbitals, has less symmetry than the given structure, and so adds to any difference between polarisations. Domains, or warmth, would average that part out.", "The onsets share the error of HSE06's gap. In our tests on eight chalcogenides of divalent manganese, HSE06 missed the measured gap by 0.3 eV on average, and was about 1 eV too narrow in the one oxide.", "The remaining notes are on the crystal's structure and ground state.", "Without a U, the gap in r²SCAN+rVV10 of a compound with moments on an open d shell can be several times too narrow.", "r²SCAN+rVV10 can choose the wrong magnetic order, or give one to a crystal that really has none."], "caution": "Some of these results are doubtful; see the notes after them.", "structure": {"origin_choice": 2, "cell": {"a": 11.35}, "sites": [["Lu", "16c", 0, 0, 0], ["Mn", "8b", 0.375, 0.375, 0.375], ["Se", "32e", 0.2457, 0.2457, 0.2457]], "relaxed_in": "r²SCAN+rVV10", "starting_structure": "a calculated one from the Materials Project"}, "values": {"refractive_index_at_long_wavelengths": 2.51, "electronic_permittivity": 6.3, "refractive_index_at_589_nm": 2.7, "abbe_number": null, "onset_of_direct_absorption_at_1_per_μm_eV": 3.11, "onset_above_band_gap_eV": 0.98, "onset_of_direct_absorption_at_10_per_μm_eV": 3.48, "direct_absorption_at_589_nm_per_μm": 0, "efficiency_of_an_ideal_solar_cell_0.5_μm_thick_by_direct_absorption_percent": 7.7}, "ground_state": {"method": "r²SCAN+rVV10", "program": "dft", "energy_above_hull_meV_per_atom": 9, "magnetic_order": "antiferromagnetic"}, "notes_on_the_results": {"notes": ["Every transition is moved up by 0.53 eV, which makes the least direct gap 2.13 eV, as in HSE06. That is also its band gap.", "The transition across r²SCAN+rVV10's least direct gap is weak: its Kane energy 2|p|²/m is 0.22 eV, as a mean over polarisations. That is summed over the 2 transitions within about 0.03 eV of the lowest. The first transition at that point whose mean Kane energy is 1 eV or more lies 1.46 eV higher.", "Direct absorption that is under 1 per μm, but can still matter in a thick piece, begins at the least direct gap of 2.13 eV.", "Some polarisation reaches 1 per μm at 2.51 eV, but from 2.70 to 3.08 eV none does, and only at 3.19 eV do they all. In between, the strongest absorption falls back to 0.64 per μm, at 2.86 eV.", "Up to 9 eV, the mean ε₂, smoothed, has peaks of 9.0 at 4.3 eV and 8.6 at 7.4 eV.", "The mean index rises by 0.1657 from 656 to 486 nm, for an Abbe number of 10.3, which doesn't count, since the crystal absorbs at or near those wavelengths.", "Sunlight (AM1.5G) offers 11.8 mA/cm² above the band gap of 2.13 eV, of which a film 500 nm thick on a mirror, with no reflection at its front, absorbs 4.6. With only the radiative loss of a perfect absorber with that gap, a film's efficiency would be 7.7%.", "The order of its spins splits polarisations that the given structure makes alike, so the spread of the onsets is unsure, and the birefringence may owe something to that order.", "A weaker band lies below the main absorption, and the onset at 1 per μm may be either's."]}, "run_times": {"this_property": ["HSE06 single point with band energies (28 atoms, 8 k-points, bands at 3 k-points, spin-polarised): 1.7 min on 32 vCPUs (AMD EPYC).", "r²SCAN+rVV10 single point with independent-particle optics, 2 runs (28 atoms, 64 k-points, spin-polarised): 2.5 min (1 k-point for the optics, 110 empty bands) and 1.9 h (192 empty bands) on 16 vCPUs (AMD EPYC).", "Together these used 32 vCPU-hours."]}}